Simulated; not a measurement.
{"formula": "GdYO3", "space_group": "Pnma", "property": "electric field gradients and quadrupole couplings", "method": {"name": "r²SCAN", "program": "dft", "known_error": "In our tests on 74 crystals, none a known magnet or with a U, 83 quadrupole couplings lay typically 10% from the measured ones, but small ones can be far off, and in four salts with nearly degenerate d orbitals Fe's Mössbauer splittings were mostly 1.6 to 3 times too large."}, "notes": ["The gradients are for atoms at rest. Vzz is the tensor's principal value of largest size. A coupling is the size of eQVzz/h, for the isotope's tabulated quadrupole moment Q (Stone, IAEA, INDC(NDS)-0833, 2021). A site's number counts its element's sites in the structure's order.", "Spin–orbit coupling is left out, which can move the gradients at and beside Gd. In our tests it moved some heavy elements' by next to nothing, and Bi's in Bi₂Se₃ by over half.", "The gradient at Gd is less sure than the known error says: in our tests on three metals, Gd's was 0.4 to 1.6 times the measured one.", "The gradients are those of the magnetic state, whose order, uneven filling of the orbitals or slight distortion can give a site a gradient or an asymmetry that the structure's symmetry forbids. Where it makes a site's atoms differ, the largest is given. An NQR line leaves out the hyperfine field of that order, which would split it.", "The remaining notes are on the crystal's structure and ground state.", "The gap in r²SCAN is typically 20 to 30% too narrow, by our tests.", "r²SCAN can choose the wrong magnetic order, or give one to a crystal that really has none."], "caution": "Some of these results are doubtful; see the notes after them.", "values": {"sites": {"Gd": {"Vzz_1e21_V_per_m2": -23.0, "asymmetry": 0.81, "isotope": "155Gd", "quadrupole_coupling_size_MHz": 707, "highest_NQR_line_MHz": 391}, "Y": {"Vzz_1e21_V_per_m2": 7.37, "asymmetry": 0.54}, "O1": {"Vzz_1e21_V_per_m2": -0.73, "asymmetry": 0.61, "Vzz_axis": "at 67° to its shortest bond (to Gd)", "isotope": "17O", "quadrupole_coupling_size_MHz": 0.449, "highest_NQR_line_MHz": 0.127}, "O2": {"Vzz_1e21_V_per_m2": 2.99, "asymmetry": 0.45, "Vzz_axis": "at 86° to its shortest bond (to Y)", "isotope": "17O", "quadrupole_coupling_size_MHz": 1.85, "highest_NQR_line_MHz": 0.535}}}, "structure": {"cell": {"a": 5.955, "b": 8.471, "c": 5.694}, "sites": [["Gd", "4c", 0.0531, 0.25, 0.4785], ["Y", "4a", 0, 0, 0], ["O", "4c", 0.4221, 0.25, 0.6492], ["O", "8d", 0.1911, 0.5802, 0.688]], "relaxed_in": "r²SCAN", "starting_structure": "a guess, made by putting other elements into another crystal's structure, and relaxing or resizing it with learned potentials"}, "ground_state": {"method": "r²SCAN", "program": "dft", "energy_above_hull_meV_per_atom": 76, "magnetic_order": "antiferromagnetic"}, "notes_on_the_results": {"notes": ["By Löwdin's projections, O1's p orbital along the axis of Vzz holds 1.69 electrons, and the two across it 1.66 each on average; O2's p orbital along the axis of Vzz holds 1.64 electrons, and the two across it 1.68 each on average. These counts move charge from anions to cations, so they compare only between sites with like neighbours, and to about 0.03 electron. In our tests an imbalance of under 0.2 electron followed the gradient poorly.", "Where the asymmetry is near 1, Vzz's sign and axis say little.", "The remaining notes are on the crystal's structure and ground state.", "Another structure of this formula, one built by analogy with a form of GdErO₃, in space group C2, lies 73 meV per atom below the crystal."]}, "run_times": {"this_property": ["r²SCAN single point with electric field gradients (20 atoms, 150 k-points, spin-polarised): 45 s on 16 vCPUs (AMD EPYC).", "r²SCAN single point (20 atoms, 150 k-points, spin-polarised): 66 s on 16 vCPUs (AMD EPYC).", "Together these used 30 vCPU-minutes."]}}